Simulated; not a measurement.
{"series": "Capture at the levels of H_i in orthorhombic Si₂N₂O", "what_changes": "the charge", "about": "These values are gathered from the members' own records, and the series may have further members that aren't given here. A pair of members is compared in the methods that have both. The methods disagree on it if two put it in opposite orders, each by more than any stated margin, and it's otherwise too close to tell if one is within that margin. Signs are counted likewise. A percentage is null where the mean size is within the margin. Agreement between methods doesn't show that they're right.", "quantities": [{"quantity": "the level above the valence band, in eV", "methods_and_checks": ["DFT, in supercells of 120 to 224 sites, with the screened hybrid HSE06, r²SCAN with 1/ε∞ of exact exchange (DD-r²SCAN), the middle-range hybrid HISS and plain r²SCAN. Each has its own band edges and its own curves, along the line between the two charges' minima. A small v is a vacancy. HSE06's levels passed their lab check, missing 55 measured ones, mostly in Si, Ge and GaN, by 0.13 eV on average (10% of the gap), while HISS's and r²SCAN's failed it. HSE06's differences within a host missed by 0.14 eV, nearly their own mean size, its only three in oxides were about 0.4 eV too shallow, and no gate oxide or silicon nitride was checked."], "members": [{"member": "(+1/0)", "note": "0 is never the stable charge. Its own record has further notes.", "HSE06": 4.4, "DD-r²SCAN": 5.07, "HISS": 4.82, "r²SCAN": 3.6}, {"member": "(0/-1)", "note": "0 is never the stable charge. Its own record has further notes.", "HSE06": 3.21, "DD-r²SCAN": 4.24, "HISS": 3.86, "r²SCAN": 2.61}], "agreement": {"margin": 0.03, "all methods": {"on_each_member's_sign": {"agree": 2, "disagree": 0}, "on_each_pair's_order": {"disagree": 0}}, "DD-r²SCAN against HSE06": {"on_each_member's_sign": {"agree": 2, "disagree": 0}, "on_each_pair's_order": {"disagree": 0}, "mean_difference": 0.85, "mean_absolute_difference_as_percent_of_the_mean_size": 22.3, "mean_absolute_difference_in_changes_between_members_as_percent_of_their_mean_size": 30.3}, "HISS against HSE06": {"on_each_member's_sign": {"agree": 2, "disagree": 0}, "on_each_pair's_order": {"disagree": 0}, "mean_difference": 0.535, "mean_absolute_difference_as_percent_of_the_mean_size": 14.1, "mean_absolute_difference_in_changes_between_members_as_percent_of_their_mean_size": 19.3}, "r²SCAN against HSE06": {"on_each_member's_sign": {"agree": 2, "disagree": 0}, "on_each_pair's_order": {"disagree": 0}, "mean_difference": -0.7, "mean_absolute_difference_as_percent_of_the_mean_size": 18.4, "mean_absolute_difference_in_changes_between_members_as_percent_of_their_mean_size": 16.8}}}, {"quantity": "the mean of the two charges' relaxation energies, in eV", "methods_and_checks": ["DFT, in supercells of 120 to 224 sites, with the screened hybrid HSE06, r²SCAN with 1/ε∞ of exact exchange (DD-r²SCAN), the middle-range hybrid HISS and plain r²SCAN. Each has its own band edges and its own curves, along the line between the two charges' minima. A small v is a vacancy. These missed their lab check: 20 in HSE06, mostly in GaN, were too large by 0.17 eV on average (53% of their mean), as an offset and not a factor, though changes within a host were good to 28%."], "members": [{"member": "(+1/0)", "note": "0 is never the stable charge. Its own record has further notes. HSE06's, DD-r²SCAN's, HISS's and r²SCAN's rest on an extended curve.", "HSE06": 3.98, "DD-r²SCAN": 4.32, "HISS": 4.43, "r²SCAN": 3.68}, {"member": "(0/-1)", "note": "0 is never the stable charge. Its own record has further notes.", "HSE06": 2.38, "DD-r²SCAN": 2.48, "HISS": 2.52, "r²SCAN": 2.24}], "agreement": {"margin": 0.03, "all methods": {"on_each_member's_sign": {"agree": 2, "disagree": 0}, "on_each_pair's_order": {"disagree": 0}}, "DD-r²SCAN against HSE06": {"on_each_member's_sign": {"agree": 2, "disagree": 0}, "on_each_pair's_order": {"disagree": 0}, "mean_difference": 0.22, "mean_absolute_difference_as_percent_of_the_mean_size": 6.9, "mean_absolute_difference_in_changes_between_members_as_percent_of_their_mean_size": 15.0}, "HISS against HSE06": {"on_each_member's_sign": {"agree": 2, "disagree": 0}, "on_each_pair's_order": {"disagree": 0}, "mean_difference": 0.295, "mean_absolute_difference_as_percent_of_the_mean_size": 9.3, "mean_absolute_difference_in_changes_between_members_as_percent_of_their_mean_size": 19.4}, "r²SCAN against HSE06": {"on_each_member's_sign": {"agree": 2, "disagree": 0}, "on_each_pair's_order": {"disagree": 0}, "mean_difference": -0.22, "mean_absolute_difference_as_percent_of_the_mean_size": 6.9, "mean_absolute_difference_in_changes_between_members_as_percent_of_their_mean_size": 10.0}}}, {"quantity": "the classical barrier to capturing an electron, in eV, where the level is in the gap and the curves give one under 2.5", "methods_and_checks": ["DFT, in supercells of 120 to 224 sites, with the screened hybrid HSE06, r²SCAN with 1/ε∞ of exact exchange (DD-r²SCAN), the middle-range hybrid HISS and plain r²SCAN. Each has its own band edges and its own curves, along the line between the two charges' minima. A small v is a vacancy. These missed their lab check: half of 16 in HSE06 were 0.12 to 2.3 eV where the measured activation energy is under 0.09, so a high one doesn't show that the real capture is slow."], "members": [{"member": "(+1/0)", "note": "0 is never the stable charge. Its own record has further notes. HSE06's, DD-r²SCAN's, HISS's and r²SCAN's rest on an extended curve.", "DD-r²SCAN": 0.04}, {"member": "(0/-1)", "note": "0 is never the stable charge. Its own record has further notes."}]}, {"quantity": "the classical barrier to capturing a hole, in eV, where the level is in the gap and the curves give one under 2.5", "methods_and_checks": ["DFT, in supercells of 120 to 224 sites, with the screened hybrid HSE06, r²SCAN with 1/ε∞ of exact exchange (DD-r²SCAN), the middle-range hybrid HISS and plain r²SCAN. Each has its own band edges and its own curves, along the line between the two charges' minima. A small v is a vacancy. These missed their lab check: half of 16 in HSE06 were 0.12 to 2.3 eV where the measured activation energy is under 0.09, so a high one doesn't show that the real capture is slow."], "members": [{"member": "(+1/0)", "note": "0 is never the stable charge. Its own record has further notes.", "HSE06": 0.07, "DD-r²SCAN": 0.01, "HISS": 0.08}, {"member": "(0/-1)", "note": "0 is never the stable charge. Its own record has further notes. HSE06's is 0.3 to 0.5, by where the extension begins. r²SCAN's rests on an extended curve. In HSE06 the range of the hole's barrier includes an extension from a point at which two orbitals seem to mix, which tends to be too high. In DD-r²SCAN and HISS the carrier moves to other atoms on the way to the valence band, and the curves follow it."}]}]}